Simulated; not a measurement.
{"formula": "Ag4HgGe2S7", "space_group": "Cc", "property": "point defect", "of": {"defect": "S vacancy", "site": ["S", "4a", 0.3902, 0.1855, 0.6122]}, "method": {"name": "DD-RSH-CAM supercell at one k-point, with the atoms held where r²SCAN left them after a search in PBEsol, and corrected for its size", "program": "VASP 6.6.1, with our DFT code for the band gap and the permittivities, and pydefect 0.10.1 for the correction", "known_error": "Seven anion vacancies' levels were 0.2 eV from measured ones on average."}, "notes": ["VASP then ran DD-RSH-CAM on three of the defect's structures and on the perfect cell, with the atoms held. Those are the states that were stable in r²SCAN or might become so, and the hybrid hasn't tested any other charge. The valence-band top is the perfect cell's highest level, moved by r²SCAN's step from its k-point to the true top, and the gap of 2.0 eV is DD-RSH-CAM's by our DFT code. These values leave out spin–orbit coupling, which hardly changes the ground state's gap. DD-RSH-CAM's share of exact exchange falls from 100% at short range to 14% at long range, which is the inverse of the crystal's electronic permittivity, and is half way between at 0.4 Å.", "Only the nearest neighbours are listed, so longer bonds may be left out.", "The remaining notes are on the crystal's structure and ground state.", "r²SCAN puts Cu's and Ag's filled d levels too high, so such a compound's gap is typically 0.6 to 1.1 eV too narrow, and can close."], "caution": "Some of these results are doubtful; see the notes after them.", "values": {"host_band_gap_eV": 2.03, "stable_charges": [2, 0], "further_charges_may_be_stable": true, "transition_levels": [{"charges": "+2/0", "above_valence_band_eV": 0.77, "below_conduction_band_eV": 1.26}]}, "structure": {"cell": {"a": 17.621, "b": 6.818, "c": 10.585, "beta": 92.79}, "sites": [["Ag", "4a", 0, 0.1067, 0], ["Ag", "4a", 0.0644, 0.2815, 0.3645], ["Ag", "4a", 0.2144, 0.3136, 0.0716], ["Ag", "4a", 0.2775, 0.1711, 0.4555], ["Hg", "4a", 0.4293, 0.1648, 0.186], ["Ge", "4a", 0.1385, 0.179, 0.7119], ["Ge", "4a", 0.3487, 0.3291, 0.7844], ["S", "4a", 0.0495, 0.3299, 0.8215], ["S", "4a", 0.1074, 0.1254, 0.1683], ["S", "4a", 0.1638, 0.3384, 0.5404], ["S", "4a", 0.2439, 0.1703, 0.8556], ["S", "4a", 0.3147, 0.3594, 0.2522], ["S", "4a", 0.3902, 0.1855, 0.6122], ["S", "4a", 0.4342, 0.2882, 0.9418]], "relaxed_in": "r²SCAN", "starting_structure": "a calculated one from the Materials Project"}, "ground_state": {"method": "r²SCAN", "program": "our DFT code", "energy_above_hull_meV_per_atom": 3, "magnetic_order": "none"}, "notes_on_the_results": {"notes": ["Charges from +2 to 0 were calculated, in a supercell of 84 atoms whose images lie 10.6 Å apart. There, at one mean-value k-point, away from Γ, VASP relaxed nine defect structures with PBEsol, and then, with r²SCAN, the best at each charge that the defect held. A relaxation stops, often at its first step in the second functional, once it is predicted to gain under 4 meV more in the first or 8 meV in the second, and that gain is counted. One that runs out of steps may have up to 50 meV left. The size correction (after Kumagai and Oba) uses a static permittivity of 11.6 to 14.5 by axis. Of three sites it is on the one that is lowest at a charge of +2, by 0.62 and 0.69 eV in PBEsol. Its other charges were started only there, and on another site its levels may differ. Of the seven sites that S has, only three were calculated.", "As the Fermi level rises through the gap, the defect's charge seems to go from +2 to 0. (+2/0) lies 0.77 eV above the valence-band top and 1.26 eV below the conduction-band bottom. It takes more than one electron at once (negative U), and there the charge +1 lies 0.12 eV higher. No negative state was found to be stable in the gap.", "Counting from the valence-band top, the study from r²SCAN's energies, in HSE06's gap of 1.6 eV, has (+2/0) at 0.53 eV. That puts (+2/0) 1.09 eV below HSE06's conduction-band bottom.", "At a charge of +2, one Ge atom nearby moves 1.1 Å away from the site, and then has 3 S at 2.16 to 2.25 Å. At a charge of 0, its nearest Ge (at first 2.22 Å away) moves about 0.4 Å inwards, its nearest Ag (at first 2.53 Å away) moves about 0.65 Å outwards, and its nearest Hg (at first 2.60 Å away) moves about 0.65 Å outwards.", "At a charge of +1, DD-RSH-CAM leaves a force of 0.9 eV/Å, net of any in the perfect cell, on an atom of a localised state that misses being stable by 0.12 eV, so that state might gain up to some tenths of an eV by relaxing.", "No run was made at a negative charge, since the search stops where PBEsol shows no level of the defect's own for more electrons, so such a state isn't ruled out.", "The study in r²SCAN has these doubts, which the hybrid hasn't tested. A separate search, for the crystal's doping limits, found this defect lower, with a formation energy at the valence-band top of 2.13 eV at a charge of −1 and 3.48 eV at −2, though perhaps on another site. So a stable charge or a level may be missing or wrong here."]}, "run_times": {"this_property": ["Our DFT code, r²SCAN DFPT permittivity and Born charges with their ground state (28 atoms, 45 k-points, 144-point k-mesh for the density and further k-points of its own for the field's response): 8.1 min on 16 vCPUs (AMD EPYC).", "Our DFT code, RPA@r²SCAN dielectric matrix at one q-point with its ground state (28 atoms, 3 k-points, 2,649 empty bands, 100 eV screening cutoff): 4.4 min on 16 vCPUs (AMD EPYC).", "Our DFT code, DD-RSH-CAM single point (28 atoms, 30 k-points): 9.1 min on 32 vCPUs (AMD EPYC).", "Our DFT code, DD-RSH-CAM's screened stand-in single point with band energies (28 atoms, 30 k-points, bands at 3 k-points): 9.4 min on 32 vCPUs (AMD EPYC).", "Our DFT code, HSE06 single point with band energies (28 atoms, 30 k-points, bands at 3 k-points): 9.1 min on 32 vCPUs (AMD EPYC).", "Our DFT code, r²SCAN single point with band energies (28 atoms, 30 k-points, bands at 4 k-points): 18 s on 16 vCPUs (AMD EPYC).", "Our DFT code, r²SCAN DFPT Γ-point phonons, permittivity and Born charges with their ground state (28 atoms, 45 k-points, 144-point k-mesh for the density and further k-points of its own for the field's response): 14 min on 16 vCPUs (AMD EPYC).", "Our DFT code, r²SCAN DFPT Γ-point phonons with their ground state (28 atoms, 162 k-points): 23 min on 16 vCPUs (AMD EPYC).", "pydefect, finite-size charge corrections, 10 runs: 2 to 4 s each on 4 vCPUs (AMD EPYC), summing to 26 s.", "Its runs, timed or not, include those on the perfect crystal, and the semilocal search for the defect's structures."]}}